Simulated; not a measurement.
{"formula": "Cs2CaBr4", "space_group": "I4/mmm", "property": "orbital make-up of the electronic states", "method": {"name": "r²SCAN+rVV10, with Löwdin's projections of the states", "program": "our DFT code", "known_error": "In our tests on 61 crystals, our DFT code and VASP agreed within 0.05 eV on a centre and 1 point on a share nine times in ten, but another choice of orbitals often changes a share by 10 to 60% of itself, and typically moves a centre by 0.1 eV, or by 0.3 for an early metal's d and 0.7 for a metal's p."}, "notes": ["Our DFT code projects the states on free atoms' orbitals, made orthogonal by Löwdin's method, and our own script averages over energy, so counts and shares are approximate.", "A shell's centre is the mean energy of the middle 80% of its filled states, over all its element's atoms, and its marks are the means around their 10% and 90% points. Its count includes its share of the bonds, so a formally empty shell has one too.", "Energies are from the valence-band top, and states are counted down to −17 eV. A shell may have gaps between its marks, so its centre is a mean and needn't be a level. Weight in a distant band can pull a mark far out, and the centre too.", "The shares of the highest filled and the lowest empty state are means over any states that are degenerate with them. Those within 0.3 eV can differ, since a flatter band nearby can outweigh that state.", "The empty d shell of Ca is projected on for the shares, and not for the counts.", "The empty d shell of Cs isn't projected on, so the other atoms' shares take in part of that weight.", "The d shell of Ca is wide enough to take in part of the neighbours' states, so its weight in the filled states can be too high.", "These states are calculated without spin–orbit coupling, which would split Br 4p and Cs 5p.", "The remaining notes are on the crystal's structure and ground state.", "The gap of a halide in r²SCAN+rVV10 is typically 25 to 35% too narrow, by our tests."], "caution": "Some of these results are doubtful; see the notes after them.", "structure": {"cell": {"a": 5.612, "c": 17.906}, "sites": [["Cs", "4e", 0, 0, 0.3584], ["Ca", "2a", 0, 0, 0], ["Br", "4c", 0, 0.5, 0], ["Br", "4e", 0, 0, 0.1605]], "relaxed_in": "r²SCAN+rVV10", "starting_structure": "a calculated one from the Materials Project"}, "values": {"filled_shells": {"Cs 5p": {"electrons_per_atom": 6.0, "centre_eV": -6.48, "lower_mark_eV": -6.6, "upper_mark_eV": -6.4}, "Br 4p": {"electrons_per_atom": 5.8, "centre_eV": -0.86, "lower_mark_eV": -1.9, "upper_mark_eV": -0.2}}, "shares_within_0.3_eV_of_the_valence_band_top_percent": {"Br 4p": 98, "the rest": 1}, "shares_within_0.3_eV_of_the_conduction_band_bottom_percent": {"Ca 3d": 26, "Br 4p": 1, "the rest": 73}, "shares_of_the_highest_filled_state_percent": {"Br 4p": 99}, "shares_of_the_lowest_empty_state_percent": {"Ca 3d": 1, "the rest": 99}}, "ground_state": {"method": "r²SCAN+rVV10", "program": "our DFT code", "energy_above_hull_meV_per_atom": 8, "magnetic_order": "none"}, "notes_on_the_results": {"notes": ["The highest energy at which Cs 5p holds most of the states is −6.43 eV, and the next band begins 3.60 eV above that.", "The rest of the states lies in shells that aren't named, such as most elements' outer s, or in no orbital, as between the atoms. At the conduction-band bottom it is so large that the named shells are a poor description. Most metals' empty p shells aren't projected on, so their neighbours' counts and shares take in part of that weight."]}, "run_times": {"this_property": ["Our DFT code, r²SCAN+rVV10 single point with density of states, 2 runs (7 atoms, 5×5×5 k-mesh, 11×11×11 k-mesh for the density of states): 15 to 20 s each on 16 vCPUs (Intel Xeon).", "Of these, the runs added for the analysis of the shells (methods run: r²SCAN+rVV10) used 4.0 vCPU-minutes.", "Of these, the runs added for the analysis of the band edges (methods run: r²SCAN+rVV10) used 5.3 vCPU-minutes.", "A calculation may also rest on runs that weren't added for it."]}}